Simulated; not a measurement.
{"series": "On fluorinated bixbyite In₂O₃(111), with 3.4 F per nm², GaL₃ hands one L to one In atom, and leaves with one of the surface's halogen atoms", "what_changes": "the ligand L", "about": "These values are gathered from the members' own records, and the series may have further members that aren't given here. A pair of members is compared in the methods that have both. The methods disagree on it if two put it in opposite orders, each by more than any stated margin, and it's otherwise too close to tell if one is within that margin. Signs are counted likewise. A percentage is null where the mean size is within the margin. Agreement between methods doesn't show that they're right.", "quantities": [{"quantity": "the adsorption energy, in eV", "methods_and_checks": ["A model of a step in thermal atomic layer etching. Materials and reagents are varied systematically, so this pair needn't be a known or workable etch. A star marks what is bound to the surface. Each gas is the one written molecule, though some would condense or form dimers, as those of Al and Ga do strongly. Plane-wave PAW DFT on slabs in the DFT code, with no zero-point terms. A learned potential proposed the structures, r²SCAN+rVV10 converged them, and any other method is a single point on those. This sort missed our check against the temperatures at which chlorosilanes begin to exchange Cl for F on fluoride powders, which tests only an order. Over 14 cases, the path's highest point over the free reagent in r²SCAN+rVV10 put 16 of 22 like pairs (73%) in the measured order, where the mark was 75% and chance gives 50%. No other reagent or sort of surface was tested. Si(CH₃)₄, which doesn't react, lay above SiCl₄ on 5 of the 5 fluorides that have both values, where the mark was 5 of 6. No single step's measured barrier was found. RPBE has no dispersion term, so can put a state that dispersion binds, as it does a large adsorbed molecule, far too high. The methods' agreement is therefore also counted without it. A search with twice the effort and another seed led DFT to a highest saddle or a product over 0.1 eV lower in 8 of 28 repeated cases (by up to 1.19 eV), and to another sort of outcome in 3. On bare oxides alone, it found a lower one in 4 of 7. "], "members": [{"member": "Cl", "note": "F* + GaCl₃ → Cl* + GaFCl₂. The gas is bound as an adduct, by its Ga to the surface's F. Its own record lists a doubt.", "HSE06-D3(BJ)": -2.28, "rev-vdW-DF2": -1.72, "RPBE": -0.73, "ωB97M-V": -2.16}, {"member": "NMe₂", "note": "F* + Ga(NMe₂)₃ → NMe₂* + GaF(NMe₂)₂. NMe₂ is dimethylamide. The gas is bound as an adduct, by its Ga to the surface's F. The gap all but closes on the way. Its own record lists a doubt.", "HSE06-D3(BJ)": -3.04, "rev-vdW-DF2": -2.45, "RPBE": -0.4}]}, {"quantity": "the reaction energy, in eV", "methods_and_checks": ["A model of a step in thermal atomic layer etching. Materials and reagents are varied systematically, so this pair needn't be a known or workable etch. A star marks what is bound to the surface. Each gas is the one written molecule, though some would condense or form dimers, as those of Al and Ga do strongly. Plane-wave PAW DFT on slabs in the DFT code, with no zero-point terms. A learned potential proposed the structures, r²SCAN+rVV10 converged them, and any other method is a single point on those. This sort missed our check against the temperatures at which chlorosilanes begin to exchange Cl for F on fluoride powders, which tests only an order. Over 14 cases, the path's highest point over the free reagent in r²SCAN+rVV10 put 16 of 22 like pairs (73%) in the measured order, where the mark was 75% and chance gives 50%. No other reagent or sort of surface was tested. Si(CH₃)₄, which doesn't react, lay above SiCl₄ on 5 of the 5 fluorides that have both values, where the mark was 5 of 6. No single step's measured barrier was found. RPBE has no dispersion term, so can put a state that dispersion binds, as it does a large adsorbed molecule, far too high. The methods' agreement is therefore also counted without it. A search with twice the effort and another seed led DFT to a highest saddle or a product over 0.1 eV lower in 8 of 28 repeated cases (by up to 1.19 eV), and to another sort of outcome in 3. On bare oxides alone, it found a lower one in 4 of 7. "], "members": [{"member": "Cl", "note": "F* + GaCl₃ → Cl* + GaFCl₂. Its own record lists a doubt. ", "r²SCAN+rVV10": -0.04, "HSE06-D3(BJ)": -0.15, "rev-vdW-DF2": -0.02, "RPBE": 0.15, "ωB97M-V": -0.06}, {"member": "NMe₂", "note": "F* + Ga(NMe₂)₃ → NMe₂* + GaF(NMe₂)₂. NMe₂ is dimethylamide. The gap all but closes on the way. The surface after is in the lowest form that was found with the ligand on that atom, and not the path's own. Its own record lists a doubt.", "r²SCAN+rVV10": 0.06, "rev-vdW-DF2": 0.02, "RPBE": 0.41, "HSE06-D3(BJ)": -0.04, "ωB97M-V": 0.05}], "agreement": {"margin": 0.03, "all methods but RPBE": {"on_each_member's_sign": {"agree": 0, "disagree": 1, "too_close_to_tell": 1}, "on_each_pair's_order": {"agree": 1, "disagree": 0}}, "all methods": {"on_each_member's_sign": {"agree": 0, "disagree": 2}, "on_each_pair's_order": {"agree": 1, "disagree": 0}}, "HSE06-D3(BJ) against r²SCAN+rVV10": {"on_each_member's_sign": {"agree": 1, "disagree": 1}, "on_each_pair's_order": {"agree": 1, "disagree": 0}, "mean_difference": -0.105, "mean_absolute_difference_as_percent_of_the_mean_size": 210.0, "mean_absolute_difference_in_changes_between_members_as_percent_of_their_mean_size": 10.0}, "rev-vdW-DF2 against r²SCAN+rVV10": {"on_each_member's_sign": {"agree": 0, "disagree": 0, "too_close_to_tell": 2}, "on_each_pair's_order": {"agree": 1, "disagree": 0}, "mean_difference": -0.01, "mean_absolute_difference_as_percent_of_the_mean_size": 60.0, "mean_absolute_difference_in_changes_between_members_as_percent_of_their_mean_size": 60.0}, "ωB97M-V against r²SCAN+rVV10": {"on_each_member's_sign": {"agree": 2, "disagree": 0}, "on_each_pair's_order": {"agree": 1, "disagree": 0}, "mean_difference": -0.015, "mean_absolute_difference_as_percent_of_the_mean_size": 30.0, "mean_absolute_difference_in_changes_between_members_as_percent_of_their_mean_size": 10.0}, "RPBE against r²SCAN+rVV10": {"on_each_member's_sign": {"agree": 1, "disagree": 1}, "on_each_pair's_order": {"agree": 1, "disagree": 0}, "mean_difference": 0.27, "mean_absolute_difference_as_percent_of_the_mean_size": 540.0, "mean_absolute_difference_in_changes_between_members_as_percent_of_their_mean_size": 160.0}}}]}